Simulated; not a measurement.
{"formula": "Rb6SnBr8", "space_group": "R-3", "property": "refractive index and optical absorption", "method": {"name": "r²SCAN+rVV10 by independent particles, moved to HSE06's gap, without excitons, local fields, phonons or spin–orbit coupling", "program": "dft", "known_error": "In our tests on 54 crystals with direct gaps over 1.2 eV, it missed the refractive index measured below the gap by 3% on average, while Abbe numbers were about a quarter too high, and absorption near the edge was often only half the measured."}, "notes": ["The onsets rest on HSE06's gap, which is too narrow in such halides, and leave out excitons, which lower a real edge and so take back part of that error. In our tests on five, that gap lay from 1.5 eV under the measured edge of absorption to 0.3 above it.", "Coordinates of k are in the reciprocal axes of the conventional cell.", "The remaining notes are on the crystal's structure and ground state.", "The gap of a halide in r²SCAN+rVV10 is typically 25 to 35% too narrow, by our tests.", "With spin–orbit coupling a gap in r²SCAN+rVV10 is usually too narrow, so it needn't be nearer the real one than the gap without."], "caution": "Some of these results are doubtful; see the notes after them.", "values": {"refractive_index_at_long_wavelengths": 1.76, "electronic_permittivity": 3.11, "refractive_index_at_589_nm": 1.82, "refractive_index_at_589_nm_by_polarisation": {"across c": 1.82, "along c": 1.81}, "birefringence_at_long_wavelengths": 0.004, "birefringence_at_589_nm": 0.005, "abbe_number": 20, "onset_of_direct_absorption_at_1_per_μm_eV": 4.35, "onset_above_band_gap_eV": 0.08, "onset_of_direct_absorption_at_10_per_μm_eV": 4.35, "direct_absorption_at_589_nm_per_μm": 0, "efficiency_of_an_ideal_solar_cell_0.5_μm_thick_by_direct_absorption_percent": 0.0}, "structure": {"cell": {"a": 9.936, "c": 19.944}, "sites": [["Rb", "18f", 0.0158, 0.4034, 0.9206], ["Sn", "3a", 0, 0, 0], ["Br", "6c", 0, 0, 0.3422], ["Br", "18f", 0.0084, 0.2518, 0.0853]], "relaxed_in": "r²SCAN+rVV10", "starting_structure": "a calculated one from the Alexandria database"}, "ground_state": {"method": "r²SCAN+rVV10", "program": "dft", "energy_above_hull_meV_per_atom": 27, "magnetic_order": "none"}, "notes_on_the_results": {"notes": ["Every transition is moved up by 0.52 eV, which makes the least direct gap 4.35 eV, as in HSE06. The band gap in HSE06 is 4.28 eV, and without phonons nothing is absorbed between the two.", "The transition across r²SCAN+rVV10's least direct gap, at the zone-boundary point k = (0.5, 0, 0.5), is allowed: its Kane energy 2|p|²/m is 1.34 eV, as a mean over polarisations (2.0 across c and 0.07 along c).", "Up to 11 eV, the mean ε₂, smoothed by 0.1 eV, has peaks of 5.1 at 4.6 eV, 6.1 at 6.3 eV and 3.7 at 8.6 eV.", "Spin–orbit coupling, which is left out, narrows the least direct gap by 0.14 eV, and may move the onsets by as much."]}, "run_times": {"this_property": ["HSE06 single point with band energies (15 atoms, 16 k-points, bands at 4 k-points): 33 s on 16 vCPUs (Intel Xeon).", "r²SCAN+rVV10 single point with independent-particle optics (15 atoms, 50 k-points, 158 bands, k·p interpolation between the k-points): 61 s on 4 vCPUs (Intel Xeon).", "r²SCAN+rVV10 single point with independent-particle optics (15 atoms, 50 k-points, 1 k-point for the optics, 44 empty bands): 45 s on 4 vCPUs (Intel Xeon).", "Together these used 16 vCPU-minutes."]}}